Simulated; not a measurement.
{"formula": "Sr7Au5", "space_group": "C2/m", "property": "electric field gradients and quadrupole couplings", "method": {"name": "r²SCAN", "program": "dft", "known_error": "These runs use's own PAW data, which differ from the ground state's."}, "notes": ["The gradients are for atoms at rest. Vzz is the tensor's principal value of largest size. A coupling is the size of eQVzz/h, for the isotope's tabulated quadrupole moment Q (Stone, IAEA, INDC(NDS)-0833, 2021). A site's number counts its element's sites in the structure's order.", "Spin–orbit coupling is left out, which can move the gradients at and beside Au. In our tests it moved some heavy elements' by next to nothing, and Bi's in Bi₂Se₃ by over half."], "caution": "Some of these results are doubtful; see the notes after them.", "structure": {"cell": {"a": 14.814, "b": 4.352, "c": 13.48, "beta": 104.89}, "sites": [["Sr", "2a", 0, 0, 0], ["Sr", "4i", 0.1559, 0, 0.5488], ["Sr", "4i", 0.2425, 0, 0.8563], ["Sr", "4i", 0.4612, 0, 0.7161], ["Au", "2d", 0, 0.5, 0.5], ["Au", "4i", 0.2013, 0, 0.3112], ["Au", "4i", 0.3829, 0, 0.0769]], "relaxed_in": "r²SCAN", "starting_structure": "a calculated one from the Alexandria database"}, "values": {"sites": {"Sr1": {"Vzz_1e21_V_per_m2": 4.67, "asymmetry": 0.32, "isotope": "87Sr", "quadrupole_coupling_size_MHz": 34.5, "highest_NQR_line_MHz": 5.7}, "Sr2": {"Vzz_1e21_V_per_m2": 3.02, "asymmetry": 0.59, "isotope": "87Sr", "quadrupole_coupling_size_MHz": 22.3, "highest_NQR_line_MHz": 3.61}, "Sr3": {"Vzz_1e21_V_per_m2": 1.6, "asymmetry": 0.85, "isotope": "87Sr", "quadrupole_coupling_size_MHz": 11.8, "highest_NQR_line_MHz": 1.84}, "Sr4": {"Vzz_1e21_V_per_m2": -2.44, "asymmetry": 0.58, "isotope": "87Sr", "quadrupole_coupling_size_MHz": 18.0, "highest_NQR_line_MHz": 2.92}, "Au1": {"Vzz_1e21_V_per_m2": 6.34, "asymmetry": 0.4, "Vzz_axis": "at 75° to its shortest bond (to Sr)", "isotope": "197Au", "quadrupole_coupling_size_MHz": 83.9, "highest_NQR_line_MHz": 43.0}, "Au2": {"Vzz_1e21_V_per_m2": -9.79, "asymmetry": 0.04, "Vzz_axis": "at 90° to its shortest bond (to Sr)", "isotope": "197Au", "quadrupole_coupling_size_MHz": 130, "highest_NQR_line_MHz": 64.8}, "Au3": {"Vzz_1e21_V_per_m2": -4.64, "asymmetry": 0.92, "Vzz_axis": "towards a neighbouring Sr", "isotope": "197Au", "quadrupole_coupling_size_MHz": 61.4, "highest_NQR_line_MHz": 34.7}}}, "ground_state": {"method": "r²SCAN", "program": "dft", "energy_above_hull_meV_per_atom": 40, "magnetic_order": "none"}, "notes_on_the_results": {"notes": ["At Au1, a coarser mesh of k-points changes the gradient by 8%.", "At Au3, a coarser mesh of k-points changes the gradient by 7%.", "By Löwdin's projections in the DFT code, Au1's d orbitals hold 9.70 electrons, and dxy + dx²−y² − (dxz + dyz)/2 − dz² is −0.01, with z along the axis of Vzz; Au2's d orbitals hold 9.72 electrons, and dxy + dx²−y² − (dxz + dyz)/2 − dz² is 0.00, with z along the axis of Vzz; Au3's d orbitals hold 9.70 electrons, and dxy + dx²−y² − (dxz + dyz)/2 − dz² is +0.01, with z along the axis of Vzz. These counts move charge from anions to cations, so they compare only between sites with like neighbours, and to about 0.03 electron. A positive imbalance makes Vzz more positive, but uneven p orbitals, which aren't counted, often outweigh it.", "The gradient at Au1, Au2 and Au3 is less sure than the known error says. Those of linear gold(I) were 11 to 38% too small, and those of square-planar gold(III) up to 1.9 mm/s off, most of all where the measured one is near zero.", "At Sr1, Sr2, Sr3 and Sr4, a coarser mesh of k-points may change the gradient by up to a quarter, or by 0.04 × 10²¹ V/m² where it is small.", "Where the asymmetry is near 1, Vzz's sign and axis say little.", "The remaining notes are on the crystal's structure and ground state.", "Spin–orbit coupling takes the ground state's density of states at the Fermi level from 0.51 to 0.39 per eV per atom."]}, "run_times": {"this_property": ["r²SCAN single point with electric field gradients (12 atoms, 540 k-points): 63 s on 16 vCPUs (Intel Xeon).", "r²SCAN single point with electric field gradients on a coarser k-mesh as a check (12 atoms, 225 k-points): 69 s on 4 vCPUs (Intel Xeon).", "r²SCAN single point (12 atoms, 225 k-points): 41 s on 16 vCPUs (Intel Xeon).", "Together these used 32 vCPU-minutes."]}}